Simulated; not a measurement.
{"formula": "TaNb4", "space_group": "I4/m", "property": "surface energy and work function", "of": {"face": "(1 1 0)", "termination": "Nb, with Nb at 1.08 Å and Ta at 2.11 Å beneath it as cut"}, "method": {"name": "r²SCAN on a slab", "program": "dft", "known_error": "In our r²SCAN tests, work functions were 0.2 eV too low on average and up to 0.7 (37 faces of 16 crystals), and five elements' mean surface energies within 21% of measurement; compounds' are untested."}, "notes": ["The surface stress is rough: in our test on one face of a metal, it went from 0.8 to 1.9 N/m with the mesh and the thickness.", "The cut breaks 46.3 Nb–Nb (2.83 to 3.30 Å) and 11.6 Ta–Nb (3.27 Å) bonds per nm², for the two new faces together.", "The slab is bare and stoichiometric. A learned potential (PET-OMat) chose its cut and starting positions, from which r²SCAN relaxed it. A reconstruction may have been missed, and no other thickness was tried.", "The values leave out spin–orbit coupling."], "values": {"surface_energy_J_per_m2": 2.42, "work_function_eV": 3.69, "tensile_surface_stress_averaged_over_directions_N_per_m": 2.7, "outer_atoms_move_out_from_slab_middle_A": {"Nb": -0.21}}, "structure": {"cell": {"a": 7.381, "c": 3.308}, "sites": [["Ta", "2a", 0, 0, 0], ["Nb", "8h", 0.1984, 0.3966, 0]], "relaxed_in": "r²SCAN", "starting_structure": "a guess, made by putting other elements into another crystal's structure, and relaxing or resizing it with learned potentials", "slab": {"atoms": 15, "thickness_A": 15.7, "surface_cell": {"a": 3.31, "b": 5.47, "gamma": 72.4}}}, "ground_state": {"method": "r²SCAN", "program": "dft", "energy_above_hull_meV_per_atom": 1, "magnetic_order": "none"}, "run_times": {"this_property": ["The learned potential PET-OMat, first guess at the structure, which DFT may not use (5 atoms): 11 s on 4 vCPUs (AMD EPYC).", "The learned potential PET-OMat, screening and relaxations of candidate slabs, 4 runs (at most 112 atoms): from 22 s (1 face) to 82 s (15 faces) on 16 vCPUs, summing to 2.6 min.", "r²SCAN relaxation in a fixed cell, 3 runs (cell with vacuum): from 28 s (15 atoms, 121 k-points, 6 steps) to 57 s (30 atoms, 35 k-points, 5 steps) on 16 vCPUs (AMD EPYC), summing to 1.9 min.", "r²SCAN single point, 3 runs (cell with vacuum): from 23 s (20 atoms, 136 k-points) to 58 s (30 atoms, 80 k-points) on 16 vCPUs, summing to 1.8 min.", "r²SCAN single point, 3 runs (5 atoms): from 45 s (2,210 k-points) to 49 s (2,448 k-points) on 4 vCPUs (AMD EPYC), summing to 2.4 min.", "Together these used 1.8 vCPU-hours.", "These runs were for 3 cuts of its faces together."]}}